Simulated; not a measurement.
{"formula": "C4H8BNaO4", "space_group": "C2/c", "property": "Seebeck coefficient against doping and temperature", "of": {"carriers": "electrons"}, "method": {"name": "Boltzmann equation at a constant relaxation time, on HSE06's bands with spin–orbit coupling, as our own script fitted them to its levels and r²SCAN's", "program": "The DFT code and BoltzTraP2 26.3.1", "known_error": "In our only tests with gaps over 1 eV in r²SCAN, on three oxides and TiCoSb, whose gaps reach 2.2 eV, it fell short of all 14 measured coefficients, typically by a third."}, "notes": ["BoltzTraP2 interpolated the bands from 164 k-points that symmetry leaves distinct, and misses further points near the edges by about 1 meV.", "Each mass is that of one parabolic band with as many electrons and the same conductivity or Seebeck coefficient.", "The values without an axis are for grains of all orientations side by side. In so low a symmetry the axes are the conductivity's principal ones, which are found anew at each doping and temperature.", "While one sign of carrier conducts, the coefficient depends on how the relaxation time changes with energy, and not on its length. The second set of values has scattering in proportion to the density of states, which in doped crystals missed measurements by more, nearly always falling short, and sometimes had the wrong sign.", "The highest power factor is sought among the dopings of 10¹⁷ to 10²¹ per cm³ that give the coefficient the carriers' own sign, and leave the Fermi level within 0.5 eV of the gap.", "Doping only moves the Fermi level in the static crystal's bands, which is crude at 10²¹ per cm³. Phonon drag and polarons are left out, and whether the crystal can be so doped or so heated isn't calculated.", "The remaining notes are on the crystal's structure and ground state.", "The gap in r²SCAN+rVV10 is typically 20 to 30% too narrow, by our tests."], "structure": {"cell": {"a": 7.892, "b": 14.244, "c": 5.694, "beta": 104.48}, "sites": [["Na", "4e", 0, 0.0821, 0.25], ["H", "8f", 0.1009, 0.4041, 0.9444], ["H", "8f", 0.1439, 0.3209, 0.4002], ["H", "8f", 0.1512, 0.4722, 0.215], ["H", "8f", 0.1975, 0.2621, 0.1554], ["B", "4e", 0, 0.8806, 0.25], ["C", "8f", 0.1964, 0.4145, 0.1186], ["C", "8f", 0.2254, 0.3247, 0.2712], ["O", "8f", 0.0954, 0.1719, 0.603], ["O", "8f", 0.1366, 0.0633, 0.9192]], "relaxed_in": "r²SCAN+rVV10", "starting_structure": "a measured one from the Crystallography Open Database"}, "values": {"net_doping_per_cm3": [1e+18, 1e+19, 1e+20, 1e+21], "seebeck_coefficient_microvolt_per_K": {"300 K": [-574, -376, -184, -50], "600 K": [-655, -456, -261, -88], "900 K": [-700, -501, -304, -120]}, "seebeck_coefficient_with_scattering_by_density_of_states_microvolt_per_K": {"300 K": [-539, -342, -155, -36], "600 K": [-619, -421, -227, -67], "900 K": [-665, -467, -271, -93]}, "seebeck_coefficient_by_axis_microvolt_per_K": {"best conducting": {"300 K": [-571, -373, -181, -49], "600 K": [-652, -453, -258, -90], "900 K": [-698, -500, -303, -121]}, "second": {"300 K": [-566, -368, -177, -65], "600 K": [-640, -441, -245, -100], "900 K": [-680, -481, -328, -131]}, "third": {"300 K": [-602, -404, -207, -37], "600 K": [-684, -486, -289, -66], "900 K": [-724, -526, -284, -99]}}, "conductivity_over_relaxation_time_1e18_per_ohm_m_s": {"300 K": [0.019, 0.19, 1.9, 19], "600 K": [0.019, 0.19, 1.9, 19], "900 K": [0.019, 0.19, 1.9, 18]}, "conductivity_over_relaxation_time_by_axis_1e18_per_ohm_m_s": {"best conducting": {"300 K": [0.035, 0.35, 3.5, 32], "600 K": [0.034, 0.34, 3.4, 32], "900 K": [0.033, 0.33, 3.3, 31]}, "second": {"300 K": [0.014, 0.14, 1.4, 14], "600 K": [0.013, 0.13, 1.3, 13], "900 K": [0.012, 0.12, 1.2, 13]}, "third": {"300 K": [0.0082, 0.083, 0.91, 12], "600 K": [0.01, 0.1, 1.1, 11], "900 K": [0.012, 0.12, 1.2, 9.6]}}, "fermi_level_above_the_conduction_band_bottom_eV": {"300 K": [-0.11, -0.05, 0.02, 0.2], "600 K": [-0.27, -0.15, -0.02, 0.19], "900 K": [-0.45, -0.27, -0.08, 0.17]}, "conductivity_mass_in_electron_masses": {"300 K": [1.5, 1.5, 1.5, 1.5], "600 K": [1.5, 1.5, 1.5, 1.5], "900 K": [1.5, 1.5, 1.5, 1.6]}, "seebeck_mass_in_electron_masses": {"300 K": [1.9, 1.9, 1.8, 1.7], "600 K": [1.7, 1.7, 1.7, 1.5], "900 K": [1.6, 1.6, 1.6, 1.5]}, "highest_power_factor_over_relaxation_time_1e10_W_per_m_K2_s": {"300 K": 6.8, "600 K": 17, "900 K": 27}, "doping_at_that_power_factor_per_cm3": {"300 K": 2e+20, "600 K": 4e+20, "900 K": 6e+20}, "seebeck_coefficient_at_that_power_factor_microvolt_per_K": {"300 K": -144, "600 K": -149, "900 K": -160}, "gap_of_these_bands_eV": 6.17}, "ground_state": {"method": "r²SCAN+rVV10", "program": "dft", "energy_above_hull_meV_per_atom": 188, "magnetic_order": "none"}, "notes_on_the_results": {"notes": ["The bands are r²SCAN's, corrected by a fit to HSE06's own levels at 36 k-points. Near the edges the fit misses a point that is left out of it by about 1 meV, on average.", "The bands have a gap of 6.17 eV, against a gap of 5.02 eV in r²SCAN with spin–orbit coupling.", "Within 0.3 eV of their bottom, the conduction bands have minima at Γ (one valley)."]}, "run_times": {"this_property": ["r²SCAN single point (36 atoms, 36 k-points): 12 s on 4 vCPUs (AMD EPYC).", "r²SCAN single point (36 atoms, 135 k-points): 8 s on 16 vCPUs (AMD EPYC).", "r²SCAN single point with band energies (36 atoms, 36 k-points, bands at 72 k-points): 9 s on 16 vCPUs (AMD EPYC).", "r²SCAN single point with band energies (36 atoms, 36 k-points, bands at 5 k-points): 13 s on 4 vCPUs (AMD EPYC).", "r²SCAN+SOC single point with band energies, 5 runs (36 atoms, 36 k-points): from 16 s (bands at 6 k-points) to 58 s (bands at 46 k-points) on 16 vCPUs (Intel Xeon), summing to 3.4 min.", "Gaussian-process model of a hybrid's correction to the bands, 3 runs: 2 s each on 4 vCPUs (Intel Xeon), summing to 6 s.", "HSE06+SOC single point with band energies, 2 runs (36 atoms, 12 k-points, light settings): 3.1 min (bands at 12 k-points) and 3.9 min (bands at 18 k-points) on 16 vCPUs (Intel Xeon).", "BoltzTraP2, band interpolation and Boltzmann transport (36 atoms, 9 bands, 164 irreducible k-points): 4 s on 4 vCPUs (Intel Xeon).", "BoltzTraP2, band interpolation and search for valleys (36 atoms, 9 bands, 164 irreducible k-points): 2 s on 4 vCPUs (Intel Xeon).", "Together these used 2.9 vCPU-hours."]}}